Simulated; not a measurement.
{"formula": "AgAlTeSe", "space_group": "Cc", "property": "large polarons", "method": {"name": "r²SCAN+rVV10, by Fröhlich's model and Feynman's solution of it, from the band masses, the Born charges and the vibrations at Γ, with the response to a field in r²SCAN", "program": "dft", "known_error": "In our tests on six simple semiconductors and halides, the electrons' coupling lay within 20% of the value that follows from measurements in five (listed by Devreese, arXiv:cond-mat/0004497) and was half of it in CuCl (whose measured phonon we took from memory), and holes, edges of d or f bands and compounds of Pb, Bi or Po weren't tested."}, "notes": ["Spin–orbit coupling is left out. Where an edge is made of the levels of Te or Se, other than s levels, it can change that carrier's mass severalfold, and the other values change with the mass.", "Masses are in electron masses, at the polar phonons' energy from each band edge, and α is the Fröhlich coupling. The model leaves out short-range forces, which can trap a carrier whatever its α.", "The remaining notes are on the crystal's structure and ground state.", "r²SCAN+rVV10 puts Cu's and Ag's filled d levels too high, so such a compound's gap is typically 0.6 to 1.1 eV too narrow, and can close."], "structure": {"cell": {"a": 8.705, "b": 8.71, "c": 7.09, "beta": 126.13}, "sites": [["Ag", "4a", 0, 0.1357, 0], ["Al", "4a", 0.023, 0.3859, 0.4986], ["Te", "4a", 0.1528, 0.1362, 0.7495], ["Se", "4a", 0.1247, 0.3927, 0.2487]], "relaxed_in": "r²SCAN+rVV10", "starting_structure": "a calculated one from the Open Quantum Materials Database"}, "values": {"electron_frohlich_coupling": 0.279, "electron_polaron_binding_meV": 8.7, "electron_polaron_mass_m_e": 0.16, "hole_frohlich_coupling": 0.5, "hole_polaron_binding_meV": 16, "hole_polaron_mass_m_e": 0.49, "mean_longitudinal_polar_phonon_meV": 31}, "ground_state": {"method": "r²SCAN+rVV10", "program": "dft", "energy_above_hull_meV_per_atom": 25, "magnetic_order": "none"}, "notes_on_the_results": {"notes": ["ε∞ is 6.92 and ε₀ is 9.01, and 1/ε∞ − 1/ε₀, as a mean over directions, is 0.0335. The longitudinal polar modes that screen most lie between 16 and 46 meV.", "Electrons, at Γ: the conductivity mass is 0.15, and α uses ⟨√m⟩² = 0.15. Summed over the polar modes, α is 0.28, and with a mean phonon of 31 meV the length √(ħ/2mω) is 28.8 Å. The polaron is bound by 8.7 meV, and its mass is 0.16.", "Holes, at Γ: the conductivity mass is 0.44, and α uses ⟨√m⟩² = 0.47. Summed over the polar modes, α is 0.50, and with a mean phonon of 31 meV the length √(ħ/2mω) is 16.2 Å. The polaron is bound by 15.6 meV, and its mass is 0.49. With the band's anisotropy, the coupling adds to the polaron's mass, to first order, as α = 0.63 would in a round band. By direction and band, the masses run from about 0.16 to 0.99 or more, so one mass stands for them only roughly.", "Each band within 0.12 eV of an edge is calculated out to 0.4 Å⁻¹ from it, and interpolated smoothly between the calculated directions. The conductivity mass is from the carriers' mean squared speed in those bands, by Boltzmann's weights. Their kT is set to two fifths of the phonons' energy, so that a parabolic band's current would be carried at that energy.", "For the coupling and the range of masses, a band is taken as a parabola in each direction, which understates α and the polaron's mass where it flattens further out. Where it doesn't reach the phonons' energy, the parabola is fitted where it comes nearest to that, and is rough. In the coupling, a split-off band counts by its Boltzmann factor at 300 K, or is left out if it's over 0.04 eV away and flat in some direction. A polaron's mass is the conductivity mass times the factor that Feynman's whole solution gives for the ellipsoid that best fits its band."]}, "run_times": {"this_property": ["r²SCAN+rVV10 finite-difference Γ-point phonons with their ground state (8 atoms, 75 k-points): 64 s on 16 vCPUs (AMD EPYC).", "r²SCAN DFPT permittivity and Born charges with their ground state (8 atoms, 75 k-points, 6×6×6 k-mesh for the density and further k-points of its own for the field's response): 1.9 min on 16 vCPUs (AMD EPYC).", "r²SCAN+rVV10 single point with band energies (8 atoms, 48 k-points, bands at 105 k-points): 7 s on 16 vCPUs (AMD EPYC).", "r²SCAN+rVV10 single point with band energies, 2 runs (8 atoms, 48 k-points): 17 s (bands at 30 k-points) and 21 s (bands at 44 k-points) on 4 vCPUs (AMD EPYC).", "Together these used 52 vCPU-minutes."]}}